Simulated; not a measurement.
{"formula": "SrIn4", "space_group": "Cmcm", "property": "optical response and colour of a metal", "method": {"name": "r²SCAN", "program": "dft", "known_error": "In our tests on 21 metals, its reflectance near 633 nm missed the measured one by 4 percentage points in the median, but by 19 to 28 in copper, TiN and AuAl₂, and in an earlier test by 38 in VN."}, "notes": ["The spectrum is that of independent particles, without local fields or spin–orbit coupling. The free electrons' damping isn't calculated, but taken as 0.1 eV. The transitions between bands are smeared by 0.1 eV, and their lifetimes, which would smooth peaks and dips, are left out.", "A reflectance is a flat surface's at normal incidence, and the colour is that of its mirror reflection in daylight. They and ε are means over polarisations. The film is free-standing and has that mean ε, and the sunlight is AM1.5G. The sphere is far smaller than the wavelength, and a value for a range is a mean over photon energy.", "The lowest plasmon is taken as the first energy at which ε₁ rises through zero with an ε₂ under 2, or under 5 if that zero is sharp. The strongest peak of energy loss can lie far higher. Over 8 eV ε₁ often grazes zero, so the plasmon can be many eV wide, and another zero could have counted. Its energy hasn't been tested against measurement."], "caution": "The crystal's structure or ground state is in some doubt; see the notes after the results.", "values": {"unscreened_plasma_energy_of_free_electrons_eV": 5.61, "least_unscreened_plasma_energy_over_polarisations_eV": 4.79, "polarisation_of_plasmon_and_onset": "along a", "lowest_plasmon_eV": 11.07, "interband_onset_eV": null, "reflectance_percent": {"450 nm": 75, "550 nm": 74, "633 nm": 76, "650 nm": 77}, "permittivity_at_633_nm": {"ε1": -19, "ε2": 15}, "interband_ε2": {"0.5 eV": 119, "0.75 eV": 76, "1 eV": 57, "1.25 eV": 41, "1.5 eV": 26, "2 eV": 14, "3 eV": 7.4, "5 eV": 3.4}, "plasmonic_quality_−ε1/ε2_at_633_nm": 1.3, "colour_CIELAB": {"L*": 89, "a*": 0, "b*": 0, "C*": 0}, "sunlight_absorbed_by_an_opaque_piece_percent": 22, "daylight_through_a_10_nm_film_percent": 24, "width_of_hyperbolic_range_eV": 0.0, "absorption_of_a_small_sphere_in_water_um2_per_um3": {"400 to 700 nm": 13, "700 to 1350 nm": 2.6}, "mean_interband_ε2_from_800_to_2500_nm": 59}, "structure": {"cell": {"a": 4.509, "b": 16.634, "c": 7.584}, "sites": [["Sr", "4c", 0, 0.3851, 0.25], ["In", "4a", 0, 0, 0], ["In", "4c", 0, 0.5908, 0.25], ["In", "8f", 0, 0.1927, 0.0537]], "relaxed_in": "r²SCAN", "starting_structure": "a calculated one from the Alexandria database"}, "ground_state": {"method": "r²SCAN", "program": "dft", "energy_above_hull_meV_per_atom": 77, "magnetic_order": "none"}, "notes_on_the_results": {"notes": ["The free electrons' plasma energy is 5.61 eV (6.3 along a, 5.6 along b and 4.8 along c). The plasmon is given for light polarised along a, where the crystal conducts best. With the transitions between bands, the lowest plasmon lies at 11.07 eV, where that polarisation's ε₁ rises through zero and ε₂, with the free electrons' part, is 0.22.", "For light polarised along a, the ε₂ of the transitions between bands is already over 1 at 0.3 eV, the lowest energy that is looked at, so no onset is given. A clear window, in which it stays under 1 just above the plasmon, is looked for only where the plasmon lies under 5 eV.", "At 633 nm, by axis, ε is −24 + 11i along a, −24 + 17i along b and −8.3 + 16i along c. Depending on the polarisation, it reflects 85% along a, 80% along b and 62% along c, a contrast of 22 points by the unrounded values.", "The absorption of a small sphere of it in water has no strong, clear peak between 0.5 and 5 eV, but rises to 159 μm² per μm³ by 5 eV. The sphere's plasmon needs ε₁ near −3.5 and a small ε₂.", "The remaining notes are on the crystal's structure and ground state.", "The crystal lies 77 meV per atom above another structure of this formula, one from the Materials Project in space group I4/mmm."]}, "run_times": {"this_property": ["r²SCAN single point with independent-particle optics (10 atoms, 240 k-points, 120-point k-mesh for the optics, 152 bands, k·p interpolation between the k-points): 2.3 min on 4 vCPUs (Intel Xeon)."]}}